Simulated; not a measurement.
{"formula": "Ba2SrLaSe4", "space_group": "P2/m", "property": "plasma frequency and Fermi velocity", "method": {"name": "r²SCAN+rVV10", "program": "The DFT code and BoltzTraP2 26.3.1", "known_error": "In our tests on 28 metals, its plasma frequencies missed the measured ones by 13% in the median and were mostly too high, most of all in the magnets Fe and FeSn, at 1.7 and 2.6 times the measured."}, "notes": ["BoltzTraP2 interpolated the bands from 612 irreducible k-points. The sums over the Fermi surface are at 300 K, without spin–orbit coupling. The plasma frequency is Drude's, unscreened. All electrons are taken to have one mean free path λ, which isn't calculated. Correlations that make electrons heavier are left out."], "values": {"plasma_frequency_eV": 3.02, "rms_fermi_velocity_1e5_m_per_s": 6.39, "resistivity_times_mean_free_path_1e-16_ohm_m2": 34.7, "lowest_plasma_frequency_eV": 2.81, "highest_plasma_frequency_eV": 3.12, "resistivity_times_mean_free_path_along_best_axis_1e-16_ohm_m2": 32.3, "resistivity_times_mean_free_path_along_worst_axis_1e-16_ohm_m2": 40.0}, "structure": {"cell": {"a": 7.751, "b": 4.47, "c": 7.855, "beta": 109.19}, "sites": [["Ba", "1a", 0, 0, 0], ["Ba", "1e", 0.5, 0.5, 0], ["Sr", "1f", 0, 0.5, 0.5], ["La", "1g", 0.5, 0, 0.5], ["Se", "2m", 0.2488, 0, 0.7308], ["Se", "2n", 0.2607, 0.5, 0.2708]], "relaxed_in": "r²SCAN+rVV10", "starting_structure": "a calculated one from the Alexandria database"}, "ground_state": {"method": "r²SCAN+rVV10", "program": "dft", "energy_above_hull_meV_per_atom": 26, "magnetic_order": "none"}, "notes_on_the_results": {"notes": ["The plasma frequency is 3.12 eV along b, 3.11 along [101] and 2.81 along [10−1], with a root mean square of 3.02. On their own k-mesh, these sums have 0.27 states per eV and atom at the Fermi level.", "The resistivity times λ is 32.3 × 10⁻¹⁶ Ω m² along [101], 32.8 along b and 40.0 along [10−1], with a harmonic mean of 34.7."]}, "run_times": {"this_property": ["r²SCAN+rVV10 single point with band energies, 5 runs (8 atoms, 168 k-points): from 10 s (bands at 241 k-points) to 20 s (bands at 612 k-points) on 16 vCPUs (AMD EPYC), summing to 79 s.", "BoltzTraP2, band interpolation and Boltzmann transport, 3 runs (8 atoms): from 2 s (2 bands, 88 irreducible k-points) to 4 s (3 bands, 612 irreducible k-points) on 4 vCPUs (AMD EPYC), summing to 10 s.", "Together these used 22 vCPU-minutes."]}}